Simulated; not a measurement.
{"formula": "HfTiRh2", "space_group": "P4/mmm", "property": "plasma frequency and Fermi velocity", "method": {"name": "r²SCAN", "program": "The DFT code and BoltzTraP2 26.3.1", "known_error": "In our tests on 28 metals, its plasma frequencies missed the measured ones by 13% in the median and were mostly too high, most of all in the magnets Fe and FeSn, at 1.7 and 2.6 times the measured."}, "notes": ["BoltzTraP2 interpolated the bands from 294 irreducible k-points. The sums over the Fermi surface are at 300 K, without spin–orbit coupling. The plasma frequency is Drude's, unscreened. All electrons are taken to have one mean free path λ, which isn't calculated. Correlations that make electrons heavier are left out.", "These are the figures of the magnetic order that is given, and can change much with that order."], "caution": "The crystal's structure or ground state is in some doubt; see the notes after the results.", "structure": {"cell": {"a": 4.307, "c": 3.447}, "sites": [["Hf", "1a", 0, 0, 0], ["Ti", "1c", 0.5, 0.5, 0], ["Rh", "2e", 0, 0.5, 0.5]], "relaxed_in": "r²SCAN", "starting_structure": "a calculated one from the Alexandria database"}, "values": {"plasma_frequency_eV": 5.68, "rms_fermi_velocity_1e5_m_per_s": 4.1, "resistivity_times_mean_free_path_1e-16_ohm_m2": 6.89, "lowest_plasma_frequency_eV": 5.1, "highest_plasma_frequency_eV": 6.7, "resistivity_times_mean_free_path_along_best_axis_1e-16_ohm_m2": 5.1, "resistivity_times_mean_free_path_along_worst_axis_1e-16_ohm_m2": 8.35, "spin_polarisation_of_current_percent": 1}, "ground_state": {"method": "r²SCAN", "program": "dft", "energy_above_hull_meV_per_atom": 82, "magnetic_order": "ferromagnetic", "kind_of_order_is_decided_in_this_method": false}, "notes_on_the_results": {"notes": ["The plasma frequency is 5.10 eV in the ab plane and 6.70 along c, with a root mean square of 5.68.", "The resistivity times λ is 8.35 × 10⁻¹⁶ Ω m² in the ab plane and 5.10 along c, with a harmonic mean of 6.89.", "The mean plasma frequency is 4.05 eV for the majority spin and 3.99 eV for the minority spin, which add in squares. In these sums the two spins have 0.69 and 0.48 states per eV and atom, with root-mean-square velocities of 3.80 and 4.49 × 10⁵ m/s. With one relaxation time, the current's spin polarisation is 1%, in favour of the majority spin.", "The remaining notes are on the crystal's structure and ground state.", "The magnetic order is undecided, since the lowest states are too close to rank with confidence. DFT often gives a metal weak moments that the real one lacks, so this one's may not be real."]}, "run_times": {"this_property": ["r²SCAN single point with band energies, 3 runs (4 atoms, 3,380 k-points, spin-polarised): from 15 s (bands at 120 k-points) to 21 s (bands at 320 k-points) on 16 vCPUs (AMD EPYC), summing to 54 s.", "BoltzTraP2, band interpolation and Boltzmann transport, 2 runs (4 atoms, 13 bands): 17 s (120 irreducible k-points) and 19 s (294 irreducible k-points) on 4 vCPUs (AMD EPYC).", "Together these used 17 vCPU-minutes."]}}